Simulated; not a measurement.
{"material": "A free film of tetragonal (P4₂/nmc) ZrO2 with (101) faces, 3 layers of cations thick, with its lattice free, bare", "series": ["A free film of tetragonal (P4₂/nmc) ZrO2 with (101) faces, 3 layers of cations thick, bare. What changes is the strain.", "A free film of tetragonal (P4₂/nmc) ZrO2 with (101) faces, with its lattice free, bare. What changes is the thickness.", "A free film of a compound in the phase tetragonal (P4₂/nmc) with (101) faces, 3 layers of cations thick, with its lattice free, bare. What changes is the compound.", "A free film of ZrO2 with faces that come from the fluorite cube's {111}, 3 layers of cations thick, with its lattice free, bare. What changes is the phase and its face."], "method": "Plane-wave PAW DFT in VASP 6.6.1, with static nuclei and a 600 eV cutoff, on a neutral periodic film of Zr12O24 with 14 Å of vacuum and a dipole correction. It was cut from the crystal's r²SCAN+rVV10 structure (indexed on a cell of 3.595, 3.595 and 5.204 Å at 90.0°, 90.0° and 90.0°), with a face of 7.189 × 7.275 Å at 60.4°. Energies are on a 1×2 k-mesh that is shifted off Γ. Levels are on a 2×2 one with Γ, which can miss a band's edge, and so are HSE06's energies, as differences from r²SCAN+rVV10's. One-shot HSE06 is HSE06's energy and levels on r²SCAN+rVV10's orbitals, without self-consistency. There is no vibrational energy, substrate or electrode. It began as the film that was found at that lattice with the help of the learned potential PET-MAD, whose search is in its own record, and r²SCAN+rVV10 then relaxed its atoms and its face's cell, with steps from PET-MAD. Areas are those before that, and its bonds are compared with the crystal's with that strain undone. Every atom was free, with no symmetry. The other functionals' values are single points on that structure and on its crystal's. By our own marks, a film keeps its phase if at most a twentieth of its middle layers' bonds break, as few are new, and as vectors they lie within 0.3 Å of the crystal's on average, and keep 40% of the differences between their lengths. A bond that moves by over 1.2 Å counts as broken.", "known_errors": ["r²SCAN+rVV10's bare surface energies, as means over Wulff shapes, against 17 measured on oxides, nearly all by calorimetry on powders: 28% off on average (our mark is 25%), and 7 are too large in size; the changes between them are 79% off (mark 50%), and 37 of 49 go the right way. This missed our marks. The measurements disagree too: monoclinic ZrO2 has 3.45 J/m² by its heat of solution (Radha et al., 2009), and 1.93 by that of adsorbing water (Drazin and Castro, 2015).", "r²SCAN+rVV10's shifts of the outer atoms, against 18 from diffraction on TiO2, Al2O3, MgO and ZnO: 64% off on average (our mark is 40%), and 12 are too large in size; 16 of 18 have the right sign. This missed our marks.", "The crystals' ionisation energies in HSE06, one-shot or self-consistent, against 9 from photoemission on oxides and GaN: 7% off on average (our mark is 10%), and 3 are too large in size; the changes between them are 71% off (mark 50%), and 24 of 27 go the right way. This missed our marks.", "A search with twice the effort, from another seed, found a lower form, by over 0.02 J/m², in 0 of 40 bare films that keep their phase. The largest gain was 0.00 J/m², or 0% of their mean surface energy.", "The records give the forms so found, but a film with no such start may have missed as much.", "In PBEsol, Quantum ESPRESSO's energies for each area differ from VASP's by 1.1% on average, in 82 of our bare films.", "On average over the 319 of our bare ZrO2 films that had both, one-shot HSE06 differs from self-consistent HSE06 by 0.2% in the energy for each area, +0.05 eV (+0.6%) in the ionisation energy and +0.12 eV (+2.4%) in the gap."], "doubts": ["Some of these results are doubtful; see the notes after them."], "thickness_at_the_crystal's_density_nm": 0.89, "energies": {"about": "The film's energy over that of its crystal, for the area of its two faces, so it's their mean.", "excess_energy_J_per_m2": {"r²SCAN+rVV10": 1.207, "r²SCAN": 1.024, "PBEsol": 0.922, "LDA": 1.047, "one-shot HSE06": 0.897, "HSE06": 0.894, "spread_as_percent_of_the_main_value": 26}, "the_compound's_usual_phase": "monoclinic (P2₁/c)", "the_film's_energy_over_that_phase's_crystal_meV_per_cation": {"r²SCAN+rVV10": 631.9, "r²SCAN": 564.1, "PBEsol": 514.6, "LDA": 549.8, "one-shot HSE06": 521.1, "HSE06": 518.0}, "its_own_crystal's_part_of_that_meV_per_cation": {"r²SCAN+rVV10": 60.9, "r²SCAN": 79.8, "PBEsol": 78.7, "LDA": 54.7, "one-shot HSE06": 96.6, "HSE06": 95.3}}, "r²SCAN+rVV10_stress": {"principal_strains_percent": [-3.68, -5.1], "energy_gained_by_freeing_the_lattice_meV_per_cation": 113.8}, "levels_eV": {"the_top's_vacuum_over_the_bottom's": {"r²SCAN+rVV10": 0.0, "r²SCAN": 0.0, "PBEsol": 0.0, "LDA": 0.0, "HSE06": 0.0}, "about_the_edges": "Against the vacuum beside each face. The film's own edges are its last filled and first empty levels, wherever in the film they lie.", "the_film's_own_edges": {"r²SCAN+rVV10": {"top": {"ionisation_energy": 7.61, "electron_affinity": 3.26}, "bottom": {"ionisation_energy": 7.61, "electron_affinity": 3.26}, "gap": 4.35}, "one-shot HSE06": {"top": {"ionisation_energy": 8.33, "electron_affinity": 2.77}, "bottom": {"ionisation_energy": 8.33, "electron_affinity": 2.77}, "gap": 5.57}, "HSE06": {"top": {"ionisation_energy": 8.3, "electron_affinity": 2.83}, "bottom": {"ionisation_energy": 8.3, "electron_affinity": 2.83}, "gap": 5.47}}}, "r²SCAN+rVV10_structure": {"about": "Coordinations are Hoppe's effective ones, with their weighted bond lengths. An anion's charge is Bader's, with its hydrogens'. A face's anions are those down to 1.2 Å under its outer layer of cations.", "space_group_within_0.05_A": "P2_1/m", "its_cut_leaves_two_like_faces": true, "the_crystal": {"coordination": 6.7, "bond_A": 2.156, "bader_charge_e": 2.69, "anions": ["8 O on 4 cations at 2.23 Å, -1.34 e"]}, "layers_of_cations_from_the_top": {"coordination": [6.9, 7.8, 6.9], "bond_A": [2.17, 2.169, 2.17], "bader_charge_e": [2.69, 2.7, 2.69]}, "spacings_between_them_A": [3.042, 3.042], "their_changes_from_the_crystal's_percent": [2.9, 2.9], "each_face's_anions_and_any_foreign_ones_inside": {"top": ["4 O on 3 cations at 2.18 Å, -1.34 e", "4 O on 4 cations at 2.18 Å, -1.35 e"], "bottom": ["4 O on 3 cations at 2.18 Å, -1.34 e", "4 O on 4 cations at 2.18 Å, -1.35 e"]}, "cell_A": [[6.924, 0.003, 0.0], [3.465, 6.004, 0.0], [0.0, 0.0, 21.9]], "fractional_positions": {"O": "0.1294 0.2423 0.6794; 0.6294 0.2423 0.6794; 0.1370 0.7269 0.6770; 0.6370 0.7269 0.6770; 0.7954 0.9099 0.6046; 0.2954 0.9099 0.6046; 0.8044 0.3921 0.6006; 0.3044 0.3921 0.6006; 0.4615 0.5771 0.5385; 0.9615 0.5771 0.5385; 0.4714 0.0573 0.5346; 0.9714 0.0573 0.5346; 0.1285 0.2433 0.4654; 0.6285 0.2433 0.4654; 0.1384 0.7235 0.4616; 0.6384 0.7235 0.4616; 0.7956 0.9085 0.3994; 0.2956 0.9085 0.3994; 0.3045 0.3907 0.3954; 0.8045 0.3907 0.3954; 0.4630 0.5736 0.3231; 0.9630 0.5736 0.3230; 0.4706 0.0583 0.3206; 0.9706 0.0583 0.3206", "Zr": "0.9670 0.5666 0.6390; 0.4670 0.5666 0.6390; 0.4659 0.0685 0.6389; 0.9659 0.0685 0.6389; 0.2999 0.4005 0.5007; 0.7999 0.4005 0.5007; 0.3001 0.9000 0.4993; 0.8001 0.9000 0.4993; 0.1340 0.2321 0.3611; 0.6340 0.2321 0.3611; 0.1330 0.7339 0.3611; 0.6330 0.7339 0.3611"}}, "notes_on_the_results": {"doubts": ["This film has left the phase that it was cut from, so its values are those of what it became, and its energy for each area isn't that phase's surface energy. "]}, "run_times": ["a crystal's r²SCAN+rVV10 relaxation in VASP, with steps from PET-MAD, 10 runs (12 to 24 atoms): 274 to 1,537 s each on 16 vCPUs (AMD EPYC, Intel Xeon).", "a search of the faces with the learned potential PET-MAD, 2 runs (36 atoms): 174 to 346 s each on 16 vCPUs (AMD EPYC, Intel Xeon).", "a film's r²SCAN+rVV10 relaxation in VASP, with steps from PET-MAD, 5 runs (36 atoms): 369 to 1,085 s each on 16 vCPUs (AMD EPYC, Intel Xeon).", "relaxations with the learned potential PET-MAD (36 atoms): 52 s on 8 vCPUs (Intel Xeon).", "a film's single points in VASP, in r²SCAN+rVV10, r²SCAN, PBEsol and the LDA, with Bader's charges by critic2 (36 atoms): 366 s on 16 vCPUs (AMD EPYC).", "a film's one-shot HSE06 single point in VASP, after one in r²SCAN+rVV10 (36 atoms): 331 s on 16 vCPUs (Intel Xeon).", "a film's HSE06 single point in VASP, after one in r²SCAN+rVV10 (36 atoms): 2,028 s on 32 vCPUs (Intel Xeon).", "a crystal's single points in VASP, in r²SCAN+rVV10, r²SCAN, PBEsol and the LDA, with Bader's charges by critic2 (12 atoms): 263 s on 8 vCPUs (AMD EPYC).", "a crystal's one-shot HSE06 single point in VASP, after one in r²SCAN+rVV10, 3 runs (12 atoms): 183 to 312 s each on 8 vCPUs (AMD EPYC).", "a crystal's HSE06 single point in VASP, after one in r²SCAN+rVV10, 3 runs (12 atoms): 952 to 1,488 s each on 32 vCPUs (AMD EPYC).", "a crystal's single points in VASP, in r²SCAN+rVV10, r²SCAN, PBEsol and the LDA, with Bader's charges by critic2, 2 runs (12 atoms): 155 to 179 s each on 16 vCPUs (AMD EPYC).", "a crystal's r²SCAN+rVV10 relaxation in VASP, with steps from PET-MAD, 2 runs (12 atoms): 330 to 446 s each on 8 vCPUs (Intel Xeon)."]}